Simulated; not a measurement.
{"property": "core-level binding energies and their shifts (XPS)", "surface": "hydroxylated α-Al₂O₃(0001), with 15.3 bridging OH per nm²", "species": "What this step leaves on the surface.", "step": "Oxidant's insertion, on hydroxylated α-Al₂O₃(0001), with 15.3 bridging OH per nm²: first AlEt₃ monomer binds at O–H and loses Et as C₂H₆; and in this step O₃ enters a C–H bond of the grafted group's Et", "equation": "O–AlEt₂* + O₃ → O–AlEt(CH₂CH₂–OOOH)*", "notation": "A star marks what is bound to the surface. The atoms before a grafted atom count the surface's hydrogens that its ligands have taken, and it may be bonded to more. Et is ethyl.", "molecules": ["AlEt₃, triethylaluminium", "O₃, ozone"], "structure_from": "r²SCAN+rVV10 in our DFT code relaxed it, after a search with a learned potential. In that functional the step's energy is -2.80 eV, where a negative one is downhill. That doesn't show that the step occurs, and the product may have lower forms.", "series": ["Core levels after a step on several surfaces: first AlEt₃ monomer binds at X–H and loses Et as C₂H₆; and in this step O₃ enters a C–H bond of the grafted group's Et, changing the surface", "Core levels after a step on hydroxylated α-Al₂O₃(0001), with 15.3 bridging OH per nm²: first AlL₃ binds at O–H and loses L as HL; and in this step O₃ enters a C–H bond of the grafted group's L, changing the ligand L"], "slab": "The slab was cut from the bulk crystal, with 4 Al–O₃–Al layers, of which the lowest is held. Each outer Al was replaced by three H. Its back is bare and relaxed. Here its cell has 50 Al, 87 O, 30 H and 4 C in all, on 1.37 nm², which makes 0.73 of the added species per nm².", "definition": "A binding energy is the energy that takes one electron out of that atom's core shell, with the other electrons relaxed and the nuclei held, as in the main line of an X-ray photoelectron spectrum (XPS). It counts from the clean face's vacuum level, with the substrate's own lines held where they are on the clean face, as spectra are aligned in practice. A measured spectrum counts from the sample's Fermi level, and so lies several eV lower, so it's the distances between the lines here, the substrate's included, that compare with one. A shift is this line less the other, so that a positive one is a higher binding energy. Its initial-state part is the change in the depth of the shell's Kohn–Sham level without a hole, and its final-state part is the rest, which is negative where the hole is better screened. Satellites, multiplets and vibrations are left out.", "method": "Plane-wave PAW DFT in VASP 6.6.1, in r²SCAN, HSE06 and PBEsol, all on that one structure, with a cutoff of 450 eV, real-space projectors, Gaussian smearing of 0.05 eV, the Γ point, and the Coulomb kernel cut off across the vacuum. The PAW files are Al_GW, O, H and C. Each energy is the difference of two self-consistent total energies, with and without the hole (ΔSCF). The hole is spherical and has no spin, and the rest of the core is frozen. The runs have no spin. The electron leaves the slab. Our own classical correction turns the thin slab, with a hole in every cell, into a thick solid with one hole. It treats the hole as a charge in a layered dielectric (after Komsa and Pasquarello, Phys. Rev. Lett. 110, 095505, 2013), whose permittivity is the slab's own answer to a field in r²SCAN. With a hole the bands' fillings are held, with few or no empty bands, so VASP's warnings of too few bands and of their order are expected. The energy is minimised until a step gains under 3 meV, or for at most 16 steps (twice, if those still gain over 30), in PBEsol from the ground state's orbitals, and then in each other functional from the last one's. That aims at the state which grows out of the ground state, though where the hole pulls an empty level down, electrons can drift into it. Charges are Bader's, from critic2, and count the hole's own. They're only a rough guide to a shift, since a hole makes its atom's basin swell, and the border between two atoms of one element moves easily. So a species' gain of Bader electrons overstates what the hole draws from the slab, most of all where its atom is bonded to the surface. A bond here is a distance within about 0.4 Å of the sum of two covalent radii. For H that is 0.3 Å, so a line's fragment may be named without an H that bridges to the surface.", "scale": "The calculation gives only differences, so each functional is made to match one measured line of each element, which no shift depends on: Al 2p3/2 at 72.7 eV from the Fermi level in aluminium (as given by Preobrajenski et al., 2021), with HSE06 made to match r²SCAN on AlCl3 gas instead; O 1s at 539.9 eV in H2O gas (as given by Ozaki et al., 2016); C 1s at 290.84 eV in CH4 gas (as given by Wang and Chong, 2025). ", "known_errors": "Our lab check was on OH, water and small molecules on oxides, half of them on TiO₂. r²SCAN missed 14 measured shifts between two lines of one element in one sample by 0.30 eV on average, or 11% of their mean size (HSE06 by 0.31 eV and PBEsol by 0.29 eV), and by 1.1 at most, and had the right sign in 14 of the 14 of 0.2 eV or more. It missed 4 distances between lines of unlike elements by 0.34 eV on average, or 0.16% (HSE06 by 0.26 eV and PBEsol by 0.53 eV), and by 0.5 at most. That met our own marks. It had no case like this one, with such a species on this sort of substrate, so these values' errors may be larger. The scale of Al is set in a metallic crystal, and carries over to other materials less well. On such scales r²SCAN's binding energies of gases were off from measurements by -0.1 to +0.1 eV for Sn, -1.2 to -0.3 eV for Ti, -1.1 to -0.3 eV for Cr, +0.3 to +0.4 eV for Fe and +0.2 to +0.9 eV for Co (at most 0.3%), and no other element was tested. A distance between such a line and another element's has that error too, and shifts between like compounds should be surer. On the molecules by which we chose the PAW files, r²SCAN's shifts differed on average from those of all-electron PySCF, whose whole core relaxes, by 0.15 eV for Al (6%; 6 molecules; 0.09 eV in the final-state part alone), 0.03 eV for O (2%; 8 molecules; 0.05 eV in the final-state part alone) and 0.05 eV for C (1%; 10 molecules; 0.03 eV in the final-state part alone). In tests on a few insulators and semiconductors, a line moved by 0.03 eV on average and 0.16 at most with the holes twice as far apart, at the same coverage (21 holes, in PBEsol); by 0.03 eV on average and 0.10 at most with a thicker slab (9 holes, in PBEsol); by 0.01 eV on average and 0.08 at most with a finer k-mesh (15 holes, in PBEsol); by 0.03 eV on average and 0.13 at most with a cutoff of 600 eV and exact projectors (9 holes, in r²SCAN). Between our thin slabs of one compound, the distance of the substrate's own lines from each other varies by up to about 0.4 eV (0.7 in SrTiO₃). No shift of a surface species from a free molecule was checked against measurements, and such a one also has the error of the face's vacuum level. The lines are for this coverage, and include the field of the species in the other cells. In three PBEsol tests outside metals, a quarter of the coverage moved a line by 0.14 to 0.37 eV, or 14 to 27% of the species' change to the vacuum level. A line also depends on its structure: bonds 0.02 Å shorter moved one molecule's Hf 4f by 0.22 eV.", "substrate": {"about": "Its own lines are of a hole on one atom near the clean slab's middle, which is only 4 Å under its outermost atoms, moved by their initial-state shifts to the mean of that element's atoms there.", "binding_energy_eV": {"Al 2p3/2": {"r²SCAN": 77.52, "HSE06": 77.42, "PBEsol": 77.28}, "O 1s": {"r²SCAN": 534.24, "HSE06": 534.16, "PBEsol": 534.34}}, "standard_deviation_of_those_atoms'_levels_in_r²SCAN_eV": {"Al": 0.13, "O": 0.04}, "electronic_permittivity_in_the_slab's_middle_in_r²SCAN": 3.1, "change_of_the_vacuum_level_from_the_clean_face's_in_r²SCAN_eV": 0.76}, "lines": [{"line": "Al 2p3/2", "atom": "Al1", "which_is": "Al in C4H10AlO3, bonded to 2 C and O, and to 2 O of the surface", "atoms_like_it_with_itself": 1, "bond_lengths_ang": {"C": [2.01, 2.03], "O": [2.12], "surface O": [1.81, 2.05]}, "height_over_the_clean_face's_outermost_heavy_atom_ang": 1.5, "binding_energy_eV": {"r²SCAN": 77.21, "HSE06": 77.16, "PBEsol": 77.06}, "shifts": [{"from": "the substrate's own line", "eV": {"r²SCAN": -0.31, "HSE06": -0.26, "PBEsol": -0.22}, "initial-state_part_in_r²SCAN_eV": -0.32, "final-state_part_in_r²SCAN_eV": 0.01}, {"from": "free AlEt3's Al bonded to 3 C", "eV": {"r²SCAN": -1.69, "HSE06": -1.72, "PBEsol": -1.81}, "initial-state_part_in_r²SCAN_eV": -0.73, "final-state_part_in_r²SCAN_eV": -0.96}], "in_r²SCAN": {"bader_charge_without_and_with_the_hole_e": [2.39, 2.56], "species'_gain_of_bader_electrons_with_the_hole": 0.26, "correction_for_the_hole's_images_already_included_eV": 2.45}}, {"line": "O 1s", "atom": "O2", "which_is": "O in C4H10AlO3, bonded to H, O and Al", "atoms_like_it_with_itself": 1, "bond_lengths_ang": {"H": [1.02], "O": [1.45], "Al": [2.12]}, "hydrogen_bonds": ["donated to O, 1.57 Å from the H"], "height_over_the_clean_face's_outermost_heavy_atom_ang": 2.2, "doubt": "Its energy was slow to settle, probably as electrons drifted into a level that the hole pulls down. So every functional's value may include some or all of that transfer, and a measured line may be split, or lie higher. ", "binding_energy_eV": {"r²SCAN": 537.72, "HSE06": 537.88, "PBEsol": 537.65}, "shifts": [{"from": "the substrate's own line", "eV": {"r²SCAN": 3.48, "HSE06": 3.72, "PBEsol": 3.31}, "initial-state_part_in_r²SCAN_eV": 3.49, "final-state_part_in_r²SCAN_eV": -0.01}, {"from": "free O3's O bonded to O", "eV": {"r²SCAN": -4.03, "HSE06": -3.88, "PBEsol": -4.13}, "initial-state_part_in_r²SCAN_eV": -2.0, "final-state_part_in_r²SCAN_eV": -2.03}], "in_r²SCAN": {"bader_charge_without_and_with_the_hole_e": [-0.76, -0.49], "species'_gain_of_bader_electrons_with_the_hole": 0.18, "correction_for_the_hole's_images_already_included_eV": 2.48}}, {"line": "C 1s", "atom": "C3", "which_is": "C in C4H10AlO3, bonded to 2 H, C and Al", "atoms_like_it_with_itself": 2, "bond_lengths_ang": {"H": [1.1, 1.1], "C": [1.54], "Al": [2.01]}, "height_over_the_clean_face's_outermost_heavy_atom_ang": 2.7, "binding_energy_eV": {"r²SCAN": 287.33, "HSE06": 287.37, "PBEsol": 287.48}, "shifts": [{"from": "free AlEt3's C bonded to 2 H, C and Al", "eV": {"r²SCAN": -2.03, "HSE06": -2.02, "PBEsol": -2.0}, "initial-state_part_in_r²SCAN_eV": -1.22, "final-state_part_in_r²SCAN_eV": -0.81}], "in_r²SCAN": {"bader_charge_without_and_with_the_hole_e": [-0.63, -1.28], "species'_gain_of_bader_electrons_with_the_hole": 0.11, "range_of_the_like_atoms'_initial-state_shifts_from_this_one_eV": [0.0, 0.16], "correction_for_the_hole's_images_already_included_eV": 2.56}}, {"line": "O 1s", "atom": "O4", "which_is": "O in C4H10AlO3, bonded to O and C", "atoms_like_it_with_itself": 1, "bond_lengths_ang": {"O": [1.42], "C": [1.47]}, "hydrogen_bonds": ["accepted from O, 1.83 Å from the H"], "height_over_the_clean_face's_outermost_heavy_atom_ang": 2.5, "doubt": "Its energy was slow to settle, probably as electrons drifted into a level that the hole pulls down. So every functional's value may include some or all of that transfer, and a measured line may be split, or lie higher. ", "binding_energy_eV": {"r²SCAN": 537.97, "HSE06": 538.09, "PBEsol": 538.02}, "shifts": [{"from": "the substrate's own line", "eV": {"r²SCAN": 3.73, "HSE06": 3.94, "PBEsol": 3.68}, "initial-state_part_in_r²SCAN_eV": 3.67, "final-state_part_in_r²SCAN_eV": 0.06}, {"from": "free O3's O bonded to O", "eV": {"r²SCAN": -3.78, "HSE06": -3.66, "PBEsol": -3.75}, "initial-state_part_in_r²SCAN_eV": -1.82, "final-state_part_in_r²SCAN_eV": -1.96}], "in_r²SCAN": {"bader_charge_without_and_with_the_hole_e": [-0.57, -0.32], "species'_gain_of_bader_electrons_with_the_hole": 0.15, "correction_for_the_hole's_images_already_included_eV": 2.52}}, {"line": "O 1s", "atom": "O5", "which_is": "O in C4H10AlO3, bonded to 2 O", "atoms_like_it_with_itself": 1, "bond_lengths_ang": {"O": [1.42, 1.45]}, "height_over_the_clean_face's_outermost_heavy_atom_ang": 3.1, "rerun": "So r²SCAN and HSE06 were run again from r²SCAN's own ground state, which stops sooner, with less of that transfer, and those are the values here. Where a transfer is real, the first value may be the better one. PBEsol's correction for the images takes the new dipole too. At first r²SCAN gave 538.95 eV.", "doubt": "Its energy was slow to settle, probably as electrons drifted into a level that the hole pulls down. So every functional's value may include some or all of that transfer, and a measured line may be split, or lie higher. ", "binding_energy_eV": {"r²SCAN": 539.1, "HSE06": 539.34, "PBEsol": 539.03}, "shifts": [{"from": "the substrate's own line", "eV": {"r²SCAN": 4.86, "HSE06": 5.19, "PBEsol": 4.69}, "initial-state_part_in_r²SCAN_eV": 4.94, "final-state_part_in_r²SCAN_eV": -0.08}, {"from": "free O3's O bonded to 2 O", "eV": {"r²SCAN": -8.19, "HSE06": -8.18, "PBEsol": -8.22}, "initial-state_part_in_r²SCAN_eV": -5.56, "final-state_part_in_r²SCAN_eV": -2.63}], "in_r²SCAN": {"bader_charge_without_and_with_the_hole_e": [-0.05, 0.02], "species'_gain_of_bader_electrons_with_the_hole": 0.24, "correction_for_the_hole's_images_already_included_eV": 2.49}}, {"line": "C 1s", "atom": "C6", "which_is": "C in C4H10AlO3, bonded to 2 H, O and C", "atoms_like_it_with_itself": 1, "bond_lengths_ang": {"H": [1.09, 1.1], "O": [1.47], "C": [1.51]}, "height_over_the_clean_face's_outermost_heavy_atom_ang": 3.0, "binding_energy_eV": {"r²SCAN": 290.38, "HSE06": 290.48, "PBEsol": 290.35}, "shifts": [{"from": "free AlEt3's C bonded to 3 H and C", "eV": {"r²SCAN": 0.04, "HSE06": 0.13, "PBEsol": -0.02}, "initial-state_part_in_r²SCAN_eV": 1.08, "final-state_part_in_r²SCAN_eV": -1.04}], "in_r²SCAN": {"bader_charge_without_and_with_the_hole_e": [0.38, -0.65], "species'_gain_of_bader_electrons_with_the_hole": 0.11, "correction_for_the_hole's_images_already_included_eV": 2.57}}, {"line": "C 1s", "atom": "C7", "which_is": "C in C4H10AlO3, bonded to 3 H and C", "atoms_like_it_with_itself": 1, "bond_lengths_ang": {"H": [1.09, 1.09, 1.1], "C": [1.54]}, "height_over_the_clean_face's_outermost_heavy_atom_ang": 3.1, "binding_energy_eV": {"r²SCAN": 288.57, "HSE06": 288.58, "PBEsol": 288.59}, "shifts": [{"from": "free AlEt3's C bonded to 3 H and C", "eV": {"r²SCAN": -1.78, "HSE06": -1.78, "PBEsol": -1.78}, "initial-state_part_in_r²SCAN_eV": -0.94, "final-state_part_in_r²SCAN_eV": -0.84}], "in_r²SCAN": {"bader_charge_without_and_with_the_hole_e": [0.06, -1.08], "species'_gain_of_bader_electrons_with_the_hole": 0.08, "correction_for_the_hole's_images_already_included_eV": 2.6}}, {"line": "O 1s", "atom": "O8", "which_is": "surface O bonded to H and 2 Al, and to Al of the species", "atoms_like_it_with_itself": 1, "bond_lengths_ang": {"H": [0.99], "Al": [1.87, 2.08], "species Al": [2.05]}, "hydrogen_bonds": ["donated to O, 1.94 Å from the H", "donated to O, 2.20 Å from the H"], "height_over_the_clean_face's_outermost_heavy_atom_ang": 0.1, "binding_energy_eV": {"r²SCAN": 535.88, "HSE06": 535.8, "PBEsol": 535.84}, "shifts": [{"from": "the substrate's own line", "eV": {"r²SCAN": 1.64, "HSE06": 1.64, "PBEsol": 1.5}, "initial-state_part_in_r²SCAN_eV": 1.16, "final-state_part_in_r²SCAN_eV": 0.48}], "in_r²SCAN": {"bader_charge_without_and_with_the_hole_e": [-1.55, -0.96], "correction_for_the_hole's_images_already_included_eV": 2.26}}, {"line": "O 1s", "atom": "O9", "which_is": "surface O bonded to 2 Al, and to Al of the species", "atoms_like_it_with_itself": 1, "bond_lengths_ang": {"Al": [1.79, 1.89], "species Al": [1.81]}, "hydrogen_bonds": ["accepted from O, 2.25 Å from the H"], "height_over_the_clean_face's_outermost_heavy_atom_ang": 0.0, "binding_energy_eV": {"r²SCAN": 533.8, "HSE06": 533.73, "PBEsol": 533.92}, "shifts": [{"from": "the substrate's own line", "eV": {"r²SCAN": -0.44, "HSE06": -0.42, "PBEsol": -0.42}, "initial-state_part_in_r²SCAN_eV": -0.65, "final-state_part_in_r²SCAN_eV": 0.21}], "in_r²SCAN": {"bader_charge_without_and_with_the_hole_e": [-1.64, -0.93], "correction_for_the_hole's_images_already_included_eV": 2.27}}], "agreement_of_the_functionals": {"shifts_whose_sign_they_agree_on": 12, "shifts_whose_sign_they_disagree_on": 0, "other_shifts_within_0.1_eV_of_zero_in_one_or_more": 1, "their_mean_span": "0.16 eV, or 6% of the shifts' mean size"}, "clean_face's_top_atoms'_binding_energies_in_r²SCAN_eV": ["O bonded to H and 2 Al, 0.0 Å deep: 535.89", "Al bonded to 6 O, 0.9 Å deep: 77.47", "Al bonded to 6 O, 1.2 Å deep: 77.80", "O bonded to 4 Al, 2.2 Å deep: 534.48"], "structure": {"about": "In Å, with z along the outward normal. The atoms with lines are numbered, and the rest of the species and the slab's nearest atoms follow.", "cell_ang": [[12.576, 0.0, 0.0], [-6.288, 10.891, 0.0], [0.0, 0.0, 21.0]], "atoms": ["Al1 0.00 0.00 0.00", "O2 -0.31 1.99 0.67", "C3 -1.36 -0.93 1.16", "O4 1.96 2.39 1.02", "O5 0.67 2.57 1.58", "C6 2.52 1.12 1.47", "C7 -1.06 -2.38 1.54", "O8 0.79 -1.25 -1.42", "O9 -0.77 0.69 -1.48", "H -0.01 -2.52 1.82", "H -1.66 -2.73 2.39", "H -1.26 -3.06 0.71", "H -2.42 -0.82 0.89", "H -1.27 -0.30 2.06", "C 1.63 -0.07 1.21", "H 3.44 1.10 0.86", "H -0.30 2.64 -0.12", "H 2.79 1.26 2.52", "H 1.18 -0.38 2.16", "H 2.25 -0.92 0.90", "H 1.64 -0.75 -1.52", "O -0.15 3.39 -1.49", "Al 0.22 1.84 -2.45", "H -1.75 -1.40 -0.70", "H 1.92 1.81 -0.72", "Al 1.11 -2.79 -2.42", "Al -0.69 -0.69 -2.77", "H 0.62 3.99 -1.49", "H -3.00 0.90 -1.48", "H 2.91 3.65 -0.67", "H 3.93 -1.06 -0.70", "H 0.34 -4.17 -0.68", "H -2.63 3.26 -0.66", "H -2.13 -3.73 -1.50", "O 0.52 0.42 -3.70", "O -1.82 -1.70 -1.62", "O 1.79 1.44 -1.60", "O 4.32 1.87 -1.53", "O -0.24 -2.30 -3.66", "O -0.01 -3.91 -1.53", "H 2.84 -3.05 -0.66", "O 2.24 -1.82 -3.66", "O 2.66 -3.25 -1.58", "O -1.15 2.35 -3.67"]}, "run_times": ["the ground state of a slab in VASP, in PBEsol and then r²SCAN and then HSE06, with its answer to a field (171 atoms): 1,532 s on 16 vCPUs (Intel Xeon).", "a core hole of a slab in VASP, in PBEsol and then r²SCAN and then HSE06, 9 runs (171 atoms): 861 to 1,915 s each on 16 vCPUs (AMD EPYC, Intel Xeon).", "a core hole of a slab in VASP, in r²SCAN and then HSE06 (171 atoms): 1,717 s on 16 vCPUs (Intel Xeon)."]}